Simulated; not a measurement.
{"formula": "HfPdGa", "space_group": "P-62c", "property": "plasma frequency and Fermi velocity", "method": {"name": "r²SCAN", "program": "The DFT code and BoltzTraP2 26.3.1", "known_error": "In our tests on 28 metals, its plasma frequencies missed the measured ones by 13% in the median and were mostly too high, most of all in the magnets Fe and FeSn, at 1.7 and 2.6 times the measured."}, "notes": ["BoltzTraP2 interpolated the bands from 980 irreducible k-points. The sums over the Fermi surface are at 300 K, without spin–orbit coupling. The plasma frequency is Drude's, unscreened. All electrons are taken to have one mean free path λ, which isn't calculated. Correlations that make electrons heavier are left out."], "structure": {"cell": {"a": 7.152, "c": 6.922}, "sites": [["Hf", "6h", 0.0216, 0.409, 0.25], ["Pd", "2b", 0, 0, 0.25], ["Pd", "4f", "1/3", "2/3", 0.5318], ["Ga", "6g", 0.7314, 0, 0]], "relaxed_in": "r²SCAN", "starting_structure": "a measured one from the Crystallography Open Database"}, "values": {"plasma_frequency_eV": 1.83, "rms_fermi_velocity_1e5_m_per_s": 2.52, "resistivity_times_mean_free_path_1e-16_ohm_m2": 40.7, "lowest_plasma_frequency_eV": 0.99, "highest_plasma_frequency_eV": 2.85, "resistivity_times_mean_free_path_along_best_axis_1e-16_ohm_m2": 18.3, "resistivity_times_mean_free_path_along_worst_axis_1e-16_ohm_m2": 105}, "ground_state": {"method": "r²SCAN", "program": "dft", "energy_above_hull_meV_per_atom": 5, "magnetic_order": "none"}, "notes_on_the_results": {"notes": ["The plasma frequency is 0.99 eV in the ab plane and 2.85 along c, with a root mean square of 1.83. On their own k-mesh, these sums have 0.34 states per eV and atom at the Fermi level.", "The resistivity times λ is 105 × 10⁻¹⁶ Ω m² in the ab plane and 18.3 along c, with a harmonic mean of 40.7.", "The remaining notes are on the crystal's structure and ground state.", "The crystal lies 5 meV per atom above another structure of this formula, one built by analogy with a form of HfPdGe, in space group P2_1/m."]}, "run_times": {"this_property": ["r²SCAN single point with band energies, 10 runs (18 atoms, 6×6×6 k-mesh): from 19 s (bands at 32 k-points) to 2.2 min (bands at 490 k-points) on 16 vCPUs (AMD EPYC), summing to 14 min.", "BoltzTraP2, band interpolation and Boltzmann transport, 5 runs (18 atoms): from 3 s (7 bands, 32 irreducible k-points) to 8 s (7 bands, 980 irreducible k-points) on 4 vCPUs (AMD EPYC), summing to 21 s.", "Together these used 3.7 vCPU-hours."]}}